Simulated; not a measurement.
{"formula": "Cu2V3Sb(PO4)6", "space_group": "P1", "property": "plasma frequency and Fermi velocity", "method": {"name": "r²SCAN+U (U = 1 eV on V)", "program": "The DFT code and BoltzTraP2 26.3.1", "known_error": "In our tests on 28 metals, its plasma frequencies missed the measured ones by 13% in the median and were mostly too high, most of all in the magnets Fe and FeSn, at 1.7 and 2.6 times the measured."}, "notes": ["BoltzTraP2 interpolated the bands from 666 irreducible k-points. The sums over the Fermi surface are at 300 K, without spin–orbit coupling. The plasma frequency is Drude's, unscreened. All electrons are taken to have one mean free path λ, which isn't calculated. Correlations that make electrons heavier are left out.", "These figures depend on the U, and this method can leave a real Mott insulator metallic.", "These are the figures of the magnetic order that is given, and can change much with that order.", "The remaining notes are on the crystal's structure and ground state.", "r²SCAN binds monovalent Cu in oxides too weakly against divalent Cu and the metal, by about 0.1 eV for each Cu atom in our test against measurement. So it makes Cu₂O unstable against CuO and Cu, though the real one is stable.", "r²SCAN+U can choose the wrong magnetic order, or give one to a crystal that really has none.", "With a U, an order of the d orbitals can distort a crystal far more than it really does."], "caution": "Some of these results are doubtful; see the notes after them.", "structure": {"cell": {"a": 8.495, "b": 8.517, "c": 8.589, "alpha": 90.34, "beta": 119.53, "gamma": 119.2}, "sites": [["Cu", "1a", 0, 0, 0], ["Cu", "1a", 0.1456, 0.3887, 0.6903], ["V", "1a", 0.2846, 0.4322, 0.1446], ["V", "1a", 0.6942, 0.0727, 0.3612], ["V", "1a", 0.7071, 0.573, 0.8684], ["Sb", "1a", 0.2698, 0.9146, 0.6322], ["P", "1a", 0.203, 0.764, 0.2432], ["P", "1a", 0.2046, 0.2507, 0.4649], ["P", "1a", 0.4921, 0.2508, 0.0421], ["P", "1a", 0.4937, 0.7514, 0.9611], ["P", "1a", 0.777, 0.7517, 0.5371], ["P", "1a", 0.7853, 0.2382, 0.7685], ["O", "1a", 0.0031, 0.2406, 0.4315], ["O", "1a", 0.0284, 0.7787, 0.0741], ["O", "1a", 0.1562, 0.738, 0.3994], ["O", "1a", 0.1831, 0.0623, 0.4819], ["O", "1a", 0.1987, 0.593, 0.1857], ["O", "1a", 0.2254, 0.2784, 0.3031], ["O", "1a", 0.298, 0.2285, 0.041], ["O", "1a", 0.329, 0.7444, 0.7617], ["O", "1a", 0.3395, 0.5471, 0.9532], ["O", "1a", 0.3827, 0.0845, 0.8689], ["O", "1a", 0.3841, 0.4122, 0.6567], ["O", "1a", 0.4214, 0.9527, 0.3273], ["O", "1a", 0.5664, 0.045, 0.6898], ["O", "1a", 0.5733, 0.9001, 0.1224], ["O", "1a", 0.5846, 0.5886, 0.3536], ["O", "1a", 0.6275, 0.4417, 0.028], ["O", "1a", 0.6403, 0.235, 0.2254], ["O", "1a", 0.6841, 0.7743, 0.961], ["O", "1a", 0.764, 0.7265, 0.7073], ["O", "1a", 0.774, 0.4018, 0.8136], ["O", "1a", 0.8025, 0.9386, 0.5146], ["O", "1a", 0.8419, 0.2616, 0.6201], ["O", "1a", 0.9591, 0.2258, 0.9411], ["O", "1a", 0.9827, 0.7581, 0.5853]], "relaxed_in": "r²SCAN+U (U = 1 eV on V)", "starting_structure": "a calculated one from the Materials Project"}, "values": {"plasma_frequency_eV": 0.25, "rms_fermi_velocity_1e5_m_per_s": 0.27, "resistivity_times_mean_free_path_1e-16_ohm_m2": 236, "lowest_plasma_frequency_eV": 0.15, "highest_plasma_frequency_eV": 0.32, "resistivity_times_mean_free_path_along_best_axis_1e-16_ohm_m2": 141, "resistivity_times_mean_free_path_along_worst_axis_1e-16_ohm_m2": 594, "spin_polarisation_of_current_percent": 100}, "ground_state": {"method": "r²SCAN+U", "program": "dft", "energy_above_hull_meV_per_atom": 27, "magnetic_order": "ferrimagnetic", "kind_of_order_is_decided_in_this_method": false}, "notes_on_the_results": {"notes": ["The plasma frequency is 0.32 eV at 17° from the normal to the ac plane, 0.23 at 23° from c and 0.15 at 17° from a, with a root mean square of 0.25.", "The resistivity times λ is 141 × 10⁻¹⁶ Ω m² at 18° from the normal to the ac plane, 255 at 23° from [01−1] and 594 at 16° from a, with a harmonic mean of 236.", "The mean plasma frequency is 0.25 eV for the majority spin and 0.00 eV for the minority spin, which add in squares. In these sums the two spins have 0.39 and 0.00 states per eV and atom. With one relaxation time, the current's spin polarisation is 100%, in favour of the majority spin.", "A plasma frequency under 0.2 eV may be mostly the k-mesh's noise.", "The remaining notes are on the crystal's structure and ground state.", "The crystal's relaxation moved far from the starting structure.", "The crystal's relaxation began in space group R3 with 36 atoms in the primitive cell, and didn't keep that symmetry.", "The magnetic order is undecided, since the lowest states are too close to rank with confidence.", "The ground state's Fermi level lies about 0.3 eV below a gap of about 0.8 eV, with 2 holes between them for every 36 atoms.", "The crystal comes out as a metal with its U, which suits insulators: a U favours moments, and an order of charges or orbitals that would open a gap can be missed."]}, "run_times": {"this_property": ["r²SCAN+U single point with band energies, 6 runs (36 atoms, 6×6×6 k-mesh, spin-polarised): from 4.5 min (bands at 106 k-points) to 8.4 min (bands at 333 k-points) on 16 vCPUs (AMD EPYC), summing to 42 min.", "BoltzTraP2, band interpolation and Boltzmann transport, 3 runs (36 atoms, 6 bands): from 2 s (106 irreducible k-points) to 4 s (666 irreducible k-points) on 4 vCPUs (AMD EPYC), summing to 9 s.", "Together these used 11 vCPU-hours."]}}